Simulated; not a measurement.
{"formula": "SrAu2Al3", "space_group": "C2/m", "property": "Mössbauer parameters", "of": {"nucleus": "197Au"}, "method": {"name": "r²SCAN", "program": "dft", "known_error": "Those of linear gold(I) were 11 to 38% too small, and those of square-planar gold(III) up to 1.9 mm/s off, most of all where the measured one is near zero."}, "notes": ["Spin–orbit coupling is left out, which can move the gradients at and beside Au. In our tests it moved some heavy elements' by next to nothing, and Bi's in Bi₂Se₃ by over half.", "The line was fitted to shifts from −1.47 to +2.45 mm/s, so one outside that range may be further off."], "caution": "Some of these results are doubtful; see the notes after them.", "values": {"sites": {"Au1": {"isomer_shift_mm_per_s": null, "quadrupole_splitting_mm_per_s": -1.48, "Vzz_1e21_V_per_m2": -12.9, "asymmetry": 0.71, "Vzz_axis": "along b"}, "Au2": {"isomer_shift_mm_per_s": null, "quadrupole_splitting_mm_per_s": -0.94, "Vzz_1e21_V_per_m2": -8.46, "asymmetry": 0.57, "Vzz_axis": "along c"}}}, "structure": {"cell": {"a": 15.38, "b": 4.301, "c": 8.423, "beta": 112.97}, "sites": [["Sr", "4i", 0.147, 0, 0.0831], ["Au", "4i", 0.1708, 0, 0.6242], ["Au", "4i", 0.4864, 0, 0.8234], ["Al", "4i", 0.015, 0, 0.3466], ["Al", "4i", 0.3239, 0, 0.5602], ["Al", "4i", 0.3785, 0, 0.2707]], "relaxed_in": "r²SCAN", "starting_structure": "a calculated one from the Alexandria database"}, "ground_state": {"method": "r²SCAN", "program": "dft", "energy_above_hull_meV_per_atom": 75, "magnetic_order": "none"}, "notes_on_the_results": {"notes": ["The parameters are for atoms at rest. Velocities are for the γ ray of 77.3 keV. The splitting has the sign of eQVzz, for the ground level's tabulated quadrupole moment Q of +547 mb (Stone, IAEA, INDC(NDS)-0833, 2021). A site's number counts its element's sites in the structure's order.", "At Au1 the isomer shift comes out as +5.09 mm/s.", "At Au2 the isomer shift comes out as +5.29 mm/s.", "At Au2, a coarser mesh of k-points changes the quadrupole splitting by 0.05 mm/s.", "By Löwdin's projections in the DFT code, Au1's d orbitals hold 9.52 electrons, and dxy + dx²−y² − (dxz + dyz)/2 − dz² is +0.04, with z along the axis of Vzz; Au2's d orbitals hold 9.56 electrons, and dxy + dx²−y² − (dxz + dyz)/2 − dz² is −0.02, with z along the axis of Vzz. These counts move charge from anions to cations, so they compare only between sites with like neighbours, and to about 0.03 electron. A positive imbalance makes Vzz more positive, but uneven p orbitals, which aren't counted, often outweigh it.", "The isomer shift is against a source in Pt, from the density at the nucleus by a straight line that is fitted to the measured shifts of 12 sites. It misses those by nearly a fifth of their range, so the shift isn't given as a value.", "The remaining notes are on the crystal's structure and ground state.", "Another structure of this formula, one from Alexandria in space group C2/m too but with its atoms arranged differently, lies 49 meV per atom below the crystal."]}, "run_times": {"this_property": ["r²SCAN single point with electric field gradients (12 atoms, 864 k-points): 2.1 min on 4 vCPUs (Intel Xeon).", "r²SCAN single point with electric field gradients on a coarser k-mesh as a check (12 atoms, 432 k-points): 92 s on 4 vCPUs (Intel Xeon).", "r²SCAN single point (12 atoms, 384 k-points): 19 s on 16 vCPUs (Intel Xeon).", "Together these used 20 vCPU-minutes."]}}